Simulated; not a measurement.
{"formula": "RbCuAuBr6", "space_group": "P1", "property": "band gap", "method": {"name": "HSE06, without phonons or spin–orbit coupling, but for the values that name the coupling", "program": "dft", "known_error": "In our tests on 44 magnetic insulators of 3d metals, HSE06 missed the measured gap, mostly an edge of absorption, by 0.7 eV on average, and was usually too wide."}, "notes": ["The least direct gap is taken within one spin.", "HSE06's band edges were sought on its k-mesh, at points where the ground state's bands lie at or near their edges, and where its own levels pointed to a narrower gap. So a place that symmetry doesn't fix is usually taken from those bands, and is only rough.", "That is with the moments along c, and is only an estimate, since a magnet's band edges may be other states in the two methods.", "Coordinates of k are in the reciprocal axes of the conventional cell.", "The remaining notes are on the crystal's structure and ground state.", "r²SCAN binds monovalent Cu in halides too weakly against divalent Cu and the metal, by 0.3 to 0.5 eV for each Cu atom in our tests against measurement. So it makes the real CuCl, CuBr and CuI unstable, and halides with less Cu too stable.", "r²SCAN+rVV10 can choose the wrong magnetic order, or give one to a crystal that really has none."], "caution": "The crystal's structure or ground state is in some doubt; see the notes after the results.", "structure": {"cell": {"a": 5.916, "b": 6.232, "c": 8.279, "alpha": 92.19, "beta": 92.99, "gamma": 111.55}, "sites": [["Rb", "1a", 0, 0, 0], ["Cu", "1a", 0.7678, 0.4524, 0.2468], ["Au", "1a", 0.4311, 0.5251, 0.5676], ["Br", "1a", 0.1793, 0.5972, 0.1874], ["Br", "1a", 0.4299, 0.1937, 0.3866], ["Br", "1a", 0.46, 0.8517, 0.7498], ["Br", "1a", 0.6076, 0.3296, -0.0209], ["Br", "1a", 0.8264, 0.7478, 0.4605], ["Br", "1a", 1.0351, 0.306, 0.6604]], "relaxed_in": "r²SCAN+rVV10", "starting_structure": "a calculated one from the Alexandria database"}, "values": {"band_gap_eV": 1.87, "gap_type": "between opposite spins", "valence_top_at": "near k = (−0.61, 0.35, 0.39)", "conduction_bottom_at": "near k = (0.45, 0.16, −0.33)", "least_direct_gap_eV": 2.04, "least_direct_gap_at": "near k = (−0.61, 0.35, 0.39)", "band_gap_with_spin_orbit_eV": 1.85, "sizes_of_the_largest_moments_within_atomic_spheres_μB": {"Cu": 0.55}}, "ground_state": {"method": "r²SCAN+rVV10", "program": "dft", "energy_above_hull_meV_per_atom": 71, "band_gap_eV": 0.78, "band_gap_with_spin_orbit_eV": 0.76, "magnetic_order": "ferromagnetic", "kind_of_order_is_decided_in_this_method": false}, "notes_on_the_results": {"notes": ["The valence top is in the majority spin, and the conduction bottom in the other.", "At their nearest, the two edges' k-points lie 0.28 Å⁻¹ apart.", "The gap with spin–orbit coupling is HSE06's, less the 0.02 eV that the coupling takes from the gap in r²SCAN+rVV10 on this structure.", "The remaining notes are on the crystal's structure and ground state.", "The crystal's relaxation moved far from the starting structure.", "The magnetic order is undecided, since the lowest states are too close to rank with confidence.", "The gap depends on the order: in r²SCAN+rVV10 and on the same k-points, another state, with opposed spins and no net moment, has a gap that is 0.06 eV wider."]}, "run_times": {"this_property": ["HSE06 single point with band energies (9 atoms, 24 k-points, bands at 9 k-points, spin-polarised): 50 s on 16 vCPUs (Intel Xeon)."]}}